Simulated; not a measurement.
{"material": "amorphous SiO₂/largely crystalline HfO₂ with an oxide layer of 75% Dy and 25% B", "family": "dipole layers between amorphous silica and largely crystalline hafnia", "design": {"dopant": "Dy", "codopant": "B", "share": 25}, "added_cations_1e14_per_cm2": {"B": 1.81, "Dy": 5.44}, "method": "Learned potentials made this structure. NEP89 quenched the two films, and PET-MAD relaxed them, and then, with every mass set to 25 u, melted the middle of the stack at 5000 K, held it at 3200 K for 4.5 ps, cooled it to 1400 K in 9 ps and then to 100 K, and relaxed it. r²SCAN in our DFT code at 500 eV (PAW, Γ point, dipole correction) then relaxed it for up to 12 steps, towards 0.12 eV/Å. Atoms tagged 0 stayed where the potentials put them, and those tagged 2 moved as one body. The undoped stacks' and crystalline oxides' values were calculated beforehand in our DFT code, with the same PAW files. A threshold shift is the vacuum step of a blank, which is the same stack with a layer of HfO₂, less this stack's. The learned potential is poor for open 4f shells, so it melted Y in place of Dy, and only the DFT relaxation tells the two apart. There Dy is trivalent, with its 4f electrons held in the core, so their levels are left out of the gap.", "check_against_measurements": "This method missed its check: for six elements, differences between mean shifts were 0.32 V off, where 0.25 was allowed and predicting no change gives 0.44. That supports a large change's direction, and not its size. The other quantities are unchecked. No measured shift was compared for B. Measured with Dy alone, in other stacks: about −0.25 V from a 1 nm cap, of which an unknown share reached the interface (Van Elshocht et al., Journal of Vacuum Science and Technology B 27, 209, 2009).", "limits": "There is no silicon channel, gate metal or fixed charge, and the layer was put at the interface by hand. The potentials have no explicit long-range electrostatics. PET-MAD's energies favour large dipoles more than r²SCAN's do, so it probably exaggerates differences between layers. The slab's free faces can set its gap. The melt's height is fixed by an assumed volume for each oxide, which the added thickness mostly repeats.", "note": "This is one small glass. Its step scatters from glass to glass by 0.6 to 1.2 V, depending on the layer, so only the mean of many is a prediction. A state's shares are as our DFT code divides it among the atoms, and another division would give other shares.", "caution": "Some of these results are doubtful; see the notes after them.", "zero_of_the_shifts": "The blank only adds HfO₂ to HfO₂, which should shift nothing, yet its vacuum step lies 0.26 ± 0.05 V from that of the stack with no layer, for an unknown cause. So the zero of these shifts is unsure by about that much, and those from the blank were mostly more negative than the measured ones. This layer's mean shift is negative from the blank and positive from the stack with no layer, so the calculation doesn't show which way it moves a threshold.", "threshold_shift_of_all_cells_V": {"mean": -0.259, "standard_error": 0.069, "cells": 128, "mean_from_the_stack_with_no_layer": 0.006}, "r2SCAN": {"vacuum_step_hafnia_less_silica_eV": -1.687, "slab_gap_eV": 4.382, "highest_filled_state_shares": {"O": 0.95, "Si": 0.02, "Hf": 0.02, "B": 0.0, "Dy": 0.01}, "lowest_empty_state_shares": {"O": 0.4, "Si": 0.0, "Hf": 0.59, "B": 0.0, "Dy": 0.01}, "threshold_shift_V": 0.304, "largest_force_left_eV_per_angstrom": 0.108, "dopants": {"B": {"effective_coordination_number": 2.92, "oxygen_bond_angstrom": 1.368, "share_of_its_oxygens_on_Si": 0.17, "share_of_its_oxygens_on_Hf": 0.33}, "Dy": {"effective_coordination_number": 5.22, "oxygen_bond_angstrom": 2.262, "share_of_its_oxygens_on_Si": 0.5, "share_of_its_oxygens_on_Hf": 0.46}}, "Si_O_Si_bridges": 42, "oxygens_on_one_Si": 12, "O_O_bonds": 0}, "structure_from_the_learned_potentials": {"cell_angstrom": [10.5, 10.5, 29.0], "elements": "O O O O O O O O Si O Si O O O Si O Si O O Si O Si O O Si Si Si O O O Si O O O Si O Si O O O Si O O O O O O O O Si Si Si Si O Si O O O O Si O O Si O Si O Si O O O Si Si Hf O O Hf Hf O O O O Hf O O O O O Hf O Hf O O O O Hf O O Hf O Hf O Hf O O O O O O Hf O O O O Hf Hf Hf O Hf O O Hf O O O Hf O Hf O O O Hf Hf O O Hf O Hf O O O Hf O Hf O B B O Dy O Dy O O O Dy O O O O Dy O O O Dy Dy", "tags": "00101010110110110010100000011110010101010110100010100010111100111010101121212222121221211112112121121212221122221211212211212212212211211112121111111111111111111111", "positions_angstrom": [[5.346, 7.885, 5.608], [6.791, 5.822, 6.009], [7.5, 7.781, 13.541], [0.037, 2.566, 6.824], [8.5, 5.83, 12.13], [3.437, 4.273, 8.243], [0.98, 5.01, 12.154], [1.665, 0.792, 5.856], [5.994, 7.736, 12.829], [6.687, 0.437, 10.568], [1.586, 2.216, 6.618], [7.248, 4.975, 9.983], [1.243, 9.319, 10.552], [2.336, 8.826, 7.355], [7.513, 10.092, 9.447], [10.334, 2.817, 11.641], [7.77, 0.373, 6.457], [4.191, 5.452, 5.985], [6.511, 4.1, 12.412], [1.474, 7.513, 7.831], [3.701, 3.624, 12.568], [8.383, 5.905, 6.278], [7.542, 0.557, 8.052], [5.347, 9.317, 7.805], [9.937, 8.491, 6.068], [5.214, 8.133, 8.919], [2.143, 9.734, 5.993], [1.015, 0.354, 16.269], [6.017, 6.6, 11.67], [3.94, 8.407, 9.88], [10.223, 9.622, 11.104], [5.153, 6.782, 8.004], [8.458, 3.424, 8.144], [2.219, 1.495, 11.884], [2.932, 2.97, 9.058], [5.599, 9.186, 12.289], [5.375, 6.476, 6.407], [9.595, 8.314, 11.854], [8.534, 5.994, 7.903], [2.628, 7.468, 11.909], [9.028, 3.075, 6.646], [4.901, 7.182, 13.916], [9.884, 4.807, 9.908], [8.937, 9.77, 6.158], [9.744, 5.696, 18.242], [9.098, 7.178, 5.532], [3.725, 9.862, 5.552], [1.899, 6.135, 7.051], [9.096, 9.967, 9.956], [8.52, 4.809, 9.014], [8.937, 7.238, 12.831], [2.922, 4.879, 6.812], [5.168, 9.394, 6.176], [10.449, 7.977, 7.523], [2.016, 5.177, 16.298], [0.84, 8.941, 5.289], [6.749, 8.579, 9.527], [10.43, 0.287, 12.246], [3.377, 4.312, 16.362], [0.715, 1.702, 12.475], [6.382, 10.398, 5.743], [2.355, 1.893, 8.005], [2.405, 8.129, 10.487], [3.98, 2.388, 10.118], [6.114, 0.224, 12.069], [8.192, 1.866, 5.949], [3.647, 2.26, 11.719], [2.261, 3.598, 6.02], [1.745, 7.14, 9.37], [8.988, 4.465, 5.794], [0.491, 4.122, 10.871], [7.039, 5.293, 11.552], [3.918, 2.259, 23.286], [10.335, 7.595, 16.476], [2.629, 4.012, 23.656], [5.734, 7.715, 18.22], [1.252, 4.011, 22.186], [0.13, 9.261, 21.889], [7.91, 5.754, 21.695], [7.904, 9.256, 21.694], [1.854, 5.887, 17.792], [3.914, 9.259, 23.286], [7.176, 6.318, 17.842], [5.383, 5.76, 21.888], [5.068, 7.509, 23.707], [9.262, 3.92, 19.861], [2.656, 9.259, 21.703], [5.044, 3.259, 16.997], [9.239, 0.638, 19.814], [0.203, 0.558, 18.267], [6.749, 0.532, 20.092], [7.874, 7.508, 23.647], [6.899, 9.404, 18.071], [9.64, 9.325, 18.168], [1.251, 7.512, 22.187], [6.701, 7.575, 20.049], [2.623, 0.509, 23.657], [2.93, 9.166, 19.541], [1.593, 7.426, 20.054], [3.92, 5.759, 23.284], [9.225, 7.533, 19.895], [6.503, 4.01, 22.181], [1.518, 0.427, 19.889], [10.315, 7.512, 23.711], [5.07, 4.009, 23.708], [2.626, 7.512, 23.659], [1.676, 8.977, 18.0], [1.503, 4.025, 19.995], [9.163, 9.259, 23.278], [2.66, 5.763, 21.702], [0.132, 2.261, 21.89], [5.379, 9.261, 21.891], [6.807, 4.079, 20.035], [9.165, 2.26, 23.279], [5.462, 0.439, 18.536], [0.176, 7.52, 18.476], [5.066, 0.51, 23.71], [2.92, 2.204, 19.539], [7.873, 0.512, 23.643], [10.313, 0.51, 23.707], [0.115, 3.875, 18.378], [1.526, 2.308, 18.068], [7.876, 4.012, 23.656], [4.086, 7.189, 19.337], [6.496, 0.511, 22.178], [7.906, 2.268, 21.695], [8.225, 9.352, 19.646], [0.135, 5.762, 21.894], [10.317, 4.008, 23.709], [4.362, 9.307, 18.09], [1.249, 0.51, 22.185], [9.164, 5.758, 23.281], [3.954, 1.68, 17.785], [6.529, 3.952, 15.788], [6.499, 7.511, 22.177], [3.982, 3.986, 19.061], [2.92, 5.613, 19.612], [8.333, 3.155, 14.461], [4.522, 2.212, 15.385], [2.658, 2.257, 21.704], [8.1, 5.723, 19.585], [5.38, 2.261, 21.89], [7.985, 2.342, 19.539], [9.469, 2.258, 17.936], [4.711, 7.75, 15.236], [7.843, 4.03, 15.372], [6.528, 2.149, 18.006], [10.204, 4.455, 14.088], [9.816, 6.849, 14.088], [8.271, 7.108, 15.924], [1.922, 5.942, 14.885], [7.061, 0.708, 13.239], [1.705, 3.591, 9.958], [1.472, 8.768, 15.777], [4.814, 1.25, 12.278], [0.888, 2.342, 13.968], [5.787, 7.633, 16.081], [8.652, 5.072, 15.684], [6.162, 2.571, 13.84], [0.789, 4.064, 16.225], [3.519, 8.264, 15.512], [4.043, 0.49, 19.991], [2.215, 2.111, 15.826], [2.991, 5.69, 12.946]]}, "structure_after_r2SCAN": {"cell_angstrom": [10.5, 10.5, 29.0], "elements": "O O O O O O O O Si O Si O O O Si O Si O O Si O Si O O Si Si Si O O O Si O O O Si O Si O O O Si O O O O O O O O Si Si Si Si O Si O O O O Si O O Si O Si O Si O O O Si Si Hf O O Hf Hf O O O O Hf O O O O O Hf O Hf O O O O Hf O O Hf O Hf O Hf O O O O O O Hf O O O O Hf Hf Hf O Hf O O Hf O O O Hf O Hf O O O Hf Hf O O Hf O Hf O O O Hf O Hf O B B O Dy O Dy O O O Dy O O O O Dy O O O Dy Dy", "tags": "00101010110110110010100000011110010101010110100010100010111100111010101121212222121221211112112121121212221122221211212211212212212211211112121111111111111111111111", "positions_angstrom": [[5.346, 7.885, 5.608], [6.791, 5.822, 6.009], [7.469, 7.711, 13.39], [0.037, 2.566, 6.824], [8.367, 5.806, 11.887], [3.437, 4.273, 8.243], [0.997, 4.966, 12.157], [1.665, 0.792, 5.856], [5.959, 7.696, 12.704], [6.66, 0.416, 10.534], [1.586, 2.216, 6.618], [7.15, 4.902, 9.852], [1.229, 9.275, 10.54], [2.336, 8.826, 7.355], [7.497, 10.068, 9.432], [10.312, 2.807, 11.653], [7.77, 0.373, 6.457], [4.191, 5.452, 5.985], [6.28, 4.161, 12.281], [1.474, 7.513, 7.831], [3.591, 3.5, 12.646], [8.383, 5.905, 6.278], [7.542, 0.557, 8.052], [5.347, 9.317, 7.805], [9.937, 8.491, 6.068], [5.214, 8.133, 8.919], [2.143, 9.734, 5.993], [1.136, 0.335, 16.197], [5.902, 6.622, 11.488], [3.927, 8.408, 9.862], [10.202, 9.514, 11.09], [5.153, 6.782, 8.004], [8.458, 3.424, 8.144], [2.156, 1.406, 11.776], [2.932, 2.97, 9.058], [5.557, 9.161, 12.231], [5.375, 6.476, 6.407], [9.686, 8.192, 11.9], [8.534, 5.994, 7.903], [2.622, 7.424, 11.883], [9.028, 3.075, 6.646], [4.913, 7.117, 13.822], [9.868, 4.797, 9.923], [8.937, 9.77, 6.158], [9.714, 5.772, 17.993], [9.098, 7.178, 5.532], [3.725, 9.862, 5.552], [1.899, 6.135, 7.051], [9.06, 9.859, 9.967], [8.52, 4.809, 9.014], [8.871, 7.086, 12.732], [2.922, 4.879, 6.812], [5.168, 9.394, 6.176], [10.449, 7.977, 7.523], [2.136, 5.25, 16.134], [0.84, 8.941, 5.289], [6.745, 8.557, 9.515], [10.361, 0.22, 12.189], [3.516, 4.429, 16.19], [0.672, 1.606, 12.404], [6.382, 10.398, 5.743], [2.355, 1.893, 8.005], [2.406, 8.104, 10.47], [3.975, 2.413, 10.13], [6.072, 0.191, 12.028], [8.192, 1.866, 5.949], [3.579, 2.195, 11.703], [2.261, 3.598, 6.02], [1.742, 7.116, 9.362], [8.988, 4.465, 5.794], [0.488, 4.106, 10.865], [6.888, 5.29, 11.39], [3.969, 2.261, 23.118], [10.37, 7.644, 16.265], [2.68, 4.014, 23.488], [5.795, 7.713, 18.059], [1.303, 4.013, 22.018], [0.181, 9.263, 21.722], [7.961, 5.756, 21.528], [7.955, 9.258, 21.527], [1.829, 5.789, 17.679], [3.966, 9.261, 23.119], [7.128, 6.194, 17.718], [5.434, 5.762, 21.72], [5.12, 7.511, 23.539], [9.329, 3.971, 19.654], [2.707, 9.261, 21.536], [5.077, 3.275, 16.887], [9.288, 0.704, 19.631], [0.22, 0.673, 18.062], [6.813, 0.548, 19.93], [7.925, 7.51, 23.48], [6.984, 9.395, 17.939], [9.805, 9.371, 18.067], [1.302, 7.514, 22.02], [6.764, 7.563, 19.887], [2.674, 0.511, 23.49], [2.99, 9.147, 19.362], [1.638, 7.425, 19.899], [3.971, 5.761, 23.116], [9.286, 7.548, 19.715], [6.554, 4.012, 22.013], [1.581, 0.419, 19.632], [10.366, 7.514, 23.543], [5.122, 4.012, 23.541], [2.677, 7.514, 23.492], [1.873, 8.769, 17.761], [1.53, 4.037, 19.834], [9.214, 9.261, 23.111], [2.711, 5.765, 21.535], [0.184, 2.263, 21.722], [5.43, 9.263, 21.723], [6.86, 4.078, 19.885], [9.216, 2.262, 23.112], [5.518, 0.443, 18.389], [0.244, 7.544, 18.28], [5.117, 0.512, 23.543], [2.95, 2.198, 19.368], [7.924, 0.514, 23.476], [10.364, 0.512, 23.54], [0.152, 3.97, 18.164], [1.558, 2.397, 17.875], [7.927, 4.014, 23.489], [4.137, 7.16, 19.145], [6.547, 0.513, 22.011], [7.958, 2.27, 21.528], [8.315, 9.379, 19.484], [0.186, 5.764, 21.727], [10.368, 4.011, 23.542], [4.444, 9.307, 17.965], [1.301, 0.513, 22.018], [9.216, 5.76, 23.114], [3.983, 1.684, 17.652], [6.528, 3.943, 15.629], [6.55, 7.513, 22.01], [4.02, 3.986, 18.901], [2.961, 5.609, 19.468], [8.222, 3.116, 14.199], [4.526, 2.194, 15.298], [2.709, 2.259, 21.536], [8.134, 5.75, 19.429], [5.431, 2.263, 21.723], [8.034, 2.377, 19.359], [9.508, 2.338, 17.723], [4.804, 7.824, 15.091], [7.852, 3.88, 15.263], [6.577, 2.159, 17.851], [10.154, 4.19, 13.957], [9.633, 6.455, 13.98], [8.407, 6.799, 15.892], [2.149, 6.283, 14.91], [7.002, 0.715, 13.185], [1.684, 3.567, 9.944], [1.646, 8.765, 15.609], [4.743, 1.179, 12.228], [0.854, 2.175, 13.914], [5.836, 7.572, 15.962], [8.8, 4.696, 15.789], [6.045, 2.584, 13.702], [0.964, 4.113, 15.902], [3.748, 8.605, 15.272], [4.1, 0.501, 19.844], [2.292, 2.112, 15.694], [3.032, 5.679, 12.942]]}, "notes_on_the_results": {"known_limit": "Where our DFT code holds a lanthanide's 4f shell in the core, it uses pslibrary's PAW files with an added f projector. That projector was set by agreement with VASP, so a repeat in VASP isn't wholly independent. "}, "run_times": ["melt and quench of 2 cells with the learned potential PET-MAD, 64 runs (164 atoms): 3,274 to 5,510 s each on 4 vCPUs (AMD EPYC).", "r²SCAN relaxation in our DFT code, 128 runs (164 atoms): 138 to 979 s each on 16 vCPUs (AMD EPYC, Intel Xeon).", "HSE06 single point in our DFT code, 4 runs (164 atoms): 504 to 807 s each on 16 vCPUs (AMD EPYC)."]}